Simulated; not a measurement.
{"formula": "Hf2NbFe5B2", "space_group": "P4/mbm", "property": "magnetic ground state among collinear orders", "method": {"name": "r²SCAN", "program": "dft", "known_error": "On metals of V to Ni other than oxides and halides in our tests, it told rightly whether a magnet has a net moment or is an antiferromagnet in 82 of 96, made strong magnets' net moments 14% too large on average, and gave moments to 13 of 22 that have no magnetic order. Its competing phases and elements may have used any of our builds. Put on one zero, their energies agreed within 0.13 meV per atom in nine of ten, but about one magnetic run in fifty ended in another state."}, "notes": ["The moments are spins alone, and a site's is that within a sphere whose radius is about 0.4 of its atom's shortest bond.", "A label such as Fe1 counts that element's sites, in the structure's order.", "The values with spin–orbit coupling rest on a further run, with no atom moved and the spins started along c. All the others leave it out.", "Moments that are too large can reverse the polarisation's sign, as they do in iron.", "r²SCAN puts the magnetic metals Cr, Fe and Co too low in energy beside many of their compounds, so one that has been made can seem unstable, most of all where that element is among its competing phases.", "In our tests r²SCAN made most magnetic metals' net moments too large, a few by over half. A weak moment can be several times too large, and even a large one may not be real."], "caution": "Some of these results are doubtful; see the notes after them.", "structure": {"cell": {"a": 8.856, "c": 3.004}, "sites": [["Hf", "4g", 0.178, 0.678, 0], ["Nb", "2a", 0, 0, 0], ["Fe", "2c", 0, 0.5, 0.5], ["Fe", "8j", 0.0645, 0.224, 0.5], ["B", "4g", 0.3826, 0.8826, 0]], "relaxed_in": "r²SCAN", "starting_structure": "a calculated one from the Alexandria database"}, "values": {"magnetic_order": "ferromagnetic", "kind_of_order_is_decided_in_this_method": false, "net_moment_μB_per_formula_unit": 1.1, "magnetisation_T": 0.11, "site_moments_μB": {"Hf": -0.05, "Nb": -0.04, "Fe1": 1.18, "Fe2": 0.06}, "spin_polarisation_at_fermi_level_percent": -29, "with_spin_orbit": {"sizes_of_spin_moments_μB": {"Fe": {"from": 0.06, "to": 1.2}}, "net_spin_moment_μB_per_formula_unit": 1.12}, "without_it_on_the_same_k_points": {"sizes_of_spin_moments_μB": {"Fe": {"from": 0.06, "to": 1.2}}, "net_spin_moment_μB_per_formula_unit": 1.12}}, "ground_state": {"method": "r²SCAN", "program": "dft", "energy_above_hull_meV_per_atom": 194}, "notes_on_the_results": {"notes": ["The polarisation is averaged over about 0.1 eV, and is negative since it favours the minority spin.", "The magnetic order is undecided, since the lowest states are too close to rank with confidence. One of them has no moments, and the values are for another.", "This is the lowest state found from 15 collinear starts. With the two compared states relaxed and with the full k-points, the best other state, which has no moments, lies 2.1 meV per magnetic atom higher. The atoms that count as magnetic here are 1/5 of the Fe."]}}